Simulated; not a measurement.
{"formula": "Y3Ga5O12", "space_group": "Ia-3d", "property": "an insulator's quasiparticle gap, as photoemission measures it", "method": {"name": "G₀W₀, starting from the crystal as relaxed in r²SCAN", "program": "dft", "settings": {"start": "r²SCAN"}, "as_run": ["G₀W₀ from r²SCAN, by the DFT code, on the structure that r²SCAN relaxed in the DFT code, with the screening's full dependence on frequency and without spin–orbit coupling or phonons."], "by_quantity": ["band gap, least direct gap: G₀W₀ from r²SCAN"], "in_general": "One step of many-body perturbation theory corrects a starting functional's band edges for screened exchange and correlation. Excitons, phonons and spin–orbit coupling, which usually lower absorption edges, are left out. Started from r²SCAN it averaged 0.1 eV above 24 simple solids' measured gaps, and started from HSE06 0.3, scattering by 0.2. From r²SCAN, shallow filled d levels left gaps too narrow, by 1.4 eV in CuCl and 0.5 in ZnO, probably partly because our basis is incomplete. The DFT code calculates the quasiparticle levels. Our own scripts extrapolate them in plane waves and k-points, interpolate the corrections onto the crystal's denser bands, and for heavy atoms may estimate spin–orbit coupling from its effect in r²SCAN."}, "notes": ["G₀W₀ from r²SCAN, by the DFT code, on the structure that r²SCAN relaxed in the DFT code, with the screening's full dependence on frequency and without spin–orbit coupling or phonons."], "structure": {"cell": {"a": 12.282}, "sites": [["Y", "24c", 0.125, 0, 0.25], ["Ga", "16a", 0, 0, 0], ["Ga", "24d", 0.375, 0, 0.25], ["O", "96h", 0.0276, 0.0552, 0.6499]], "relaxed_in": "r²SCAN", "starting_structure": "a measured one from the Crystallography Open Database"}, "values": {"band_gap_by_G₀W₀_from_r²SCAN_in_eV": 6.04, "least_direct_gap_by_G₀W₀_from_r²SCAN_in_eV": 6.04, "excess_of_the_least_direct_gap_over_the_band_gap_by_G₀W₀_from_r²SCAN_in_eV": 0}, "notes_on_the_results": {"notes": ["Band gap by G₀W₀: 6.04 eV, direct, at Γ. Other k-points, in another valley or along a flat band, lie so near an edge in energy that whether the gap is direct is too close to tell. Taken at face value, the valence band is 0.04 eV lower at N than at Γ.", "In r²SCAN, G₀W₀'s two edge states lie 4.27 eV apart. With bare exact exchange in place of r²SCAN's exchange and correlation they would lie 13.8 eV apart, so screening takes back 7.8 eV. The quasiparticles' weights Z are 0.79 at the top and 0.84 at the bottom.", "Convergence: 8 k-points, with the screening and the empty bands cut off at 100 eV, give an unconverged 5.65 eV. Extrapolating the mesh, from 2 and 8 points, changes that by −0.01 eV. Extrapolating the basis, by runs with harder PAW files and cutoffs of up to 260 eV on a coarser mesh, and by a remainder that is fitted to higher cutoffs in small cells, changes it by +0.40 eV. The numerical error is about ±0.08 eV, mostly from the basis.", "Spin–orbit coupling changes r²SCAN's gap by under 0.02 eV."], "on_the_method": {"caveats": ["The numerical error is about ±0.08 eV, mostly from the basis."], "uncertainty_of_the_calculation": {"band gap": "0.08 eV"}}}, "run_times": {"this_calculation": ["G₀W₀@r²SCAN quasiparticle energies with their ground state, 2 runs (80 atoms, 2,443 bands, 100 eV screening cutoff): 4.7 min (1 k-point) and 15 min (2 k-points) on 16 vCPUs (AMD EPYC).", "G₀W₀@r²SCAN quasiparticle energies with their ground state, 3 runs (80 atoms): from 18 min (1 k-point, 4,878 bands, 165 eV screening cutoff) to 2.2 h (1 k-point, 9,238 bands, 260 eV screening cutoff) on 60 vCPUs (AMD EPYC), summing to 2.8 h.", "G₀W₀@r²SCAN quasiparticle energies with their ground state (80 atoms, 1 k-point, 2,683 bands, 105 eV screening cutoff): 6.2 min on 32 vCPUs (AMD EPYC).", "r²SCAN+SOC single point with band energies (80 atoms, 3×3×3 k-mesh, with a search for the band edges over many further k-points): 42 min on 16 vCPUs (AMD EPYC).", "Together these used 186 vCPU-hours."]}}